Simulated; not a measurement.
{"formula": "KInNbCl6", "space_group": "P-31c", "property": "band gap", "method": {"name": "HSE06, without phonons or spin–orbit coupling", "program": "dft", "known_error": "In our one test on a magnet of a 4d or 5d metal HSE06's gap was about 2 eV wider than the measured one, and in 44 magnetic insulators of 3d metals it missed by 0.7 eV on average."}, "notes": ["The least direct gap is taken within one spin.", "HSE06 with spin–orbit coupling isn't set up here for magnets.", "Spin–orbit coupling, which is left out, may change this gap.", "An atomic sphere holds only a third to three quarters of a 4d or 5d ion's spin.", "The remaining notes are on the crystal's structure and ground state.", "r²SCAN+rVV10 can choose the wrong magnetic order, or give one to a crystal that really has none."], "caution": "The crystal's structure or ground state is in some doubt; see the notes after the results.", "structure": {"cell": {"a": 7.368, "c": 11.429}, "sites": [["K", "2b", 0, 0, 0], ["In", "2c", "1/3", "2/3", 0.25], ["Nb", "2d", "2/3", "1/3", 0.25], ["Cl", "12i", 0.0627, 0.3971, 0.6285]], "relaxed_in": "r²SCAN+rVV10", "starting_structure": "a calculated one from the Alexandria database"}, "values": {"band_gap_eV": 1.17, "gap_type": "indirect", "valence_top_at": "L", "conduction_bottom_at": "Γ", "least_direct_gap_eV": 1.3, "least_direct_gap_at": "L", "band_gap_with_spin_orbit_eV": null, "sizes_of_the_largest_moments_within_atomic_spheres_μB": {"Nb": 0.65}}, "ground_state": {"method": "r²SCAN+rVV10", "program": "dft", "energy_above_hull_meV_per_atom": 106, "band_gap_eV": 0.23, "magnetic_order": "ferromagnetic", "kind_of_order_is_decided_in_this_method": false}, "notes_on_the_results": {"notes": ["Both edges belong to the majority spin.", "The remaining notes are on the crystal's structure and ground state.", "The magnetic order is undecided, since the lowest states are too close to rank with confidence.", "The gap depends on the order: in r²SCAN+rVV10 and on the same k-points, another state, with opposed spins and no net moment, has a gap that is 0.07 eV wider.", "A distortion to a lower symmetry strains the crystal by up to 0.9% and shifts atoms by up to 0.08 Å, which is averaged out in the structure that is given."]}, "run_times": {"this_property": ["HSE06 single point with band energies, 2 runs (18 atoms, 18 k-points, spin-polarised): 76 s (bands at 8 k-points) and 83 s (bands at 4 k-points) on 16 vCPUs (Intel Xeon)."]}}